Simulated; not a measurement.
{"formula": "ZnSnAs2", "space_group": "I-42d", "property": "the electronic and static permittivities, Born charges and optical vibrations at Γ", "method": {"name": "the dielectric response, starting from the crystal as relaxed in HSE06", "program": "our DFT code", "as_run": ["Our DFT code calculated the response to a field and the vibrations at Γ by perturbation theory in HSE06, for the relaxed crystal. The force constants come from a coarser k-mesh than usual, and are corrected by the change that r²SCAN shows between the two."], "in_general": "Perturbation theory gives the electronic permittivity and, except in most magnets, the Born charges. Where it can't take the ground state's functional, another stands in. Harmonic vibrations give the ions' part. Against measurements, r²SCAN's electronic permittivity was typically 5% off (HSE06's 2%), at worst 31% high or 66% low, and the top frequency 3%. Across 120 crystals, r²SCAN's static permittivity was typically 4% off below 20, and 21% above. Our DFT code gives the electrons' response and force constants. A repeat uses VASP. Our own scripts take slopes where runs give only forces or Berry phases, impose symmetry and sum rules, find the modes, and apply Gonze and Lee's formulas."}, "notes": ["Our DFT code calculated the response to a field and the vibrations at Γ by perturbation theory in HSE06, for the relaxed crystal. The force constants come from a coarser k-mesh than usual, and are corrected by the change that r²SCAN shows between the two."], "caution": "Some of these results are doubtful; see the notes after them.", "structure": {"cell": {"a": 5.885, "c": 11.785}, "sites": [["Zn", "4a", 0, 0, 0], ["Sn", "4b", 0, 0, 0.5], ["As", "8d", 0.2304, 0.25, 0.125]], "relaxed_in": "HSE06", "starting_structure": "a measured one from the Crystallography Open Database"}, "values": {"electronic_permittivity": null, "static_permittivity": null, "refractive_index": null, "birefringence": null, "lowest_optical_vibration_at_Γ_in_cm⁻¹": null, "highest_vibration_at_Γ_without_the_longitudinal_shift_in_cm⁻¹": null, "highest_vibration_at_Γ_with_the_longitudinal_shift_in_cm⁻¹": null}, "notes_on_the_results": {"notes": ["This tool's values are printed only as calculated, and are too unsure to count as results. The response to a field didn't converge with the k-points of our usual mesh, and no finer one was run.", "Electronic permittivity ε∞, with the ions held: 10.99 in the plane of a and b and 11.29 along c, with a mean of 11.09. Well below the gap and above the vibrations, the mean gives a refractive index of 3.330, and the birefringence is 0.044, with the higher index for a field along c.", "Born charges in e, as means over directions: Zn +2.01, Sn +2.29, As −2.15 (principal values −2.49, −2.02 and −1.93).", "Static permittivity, with the ions free and the cell held: 13.1 in the plane of a and b and 13.5 along c, with a mean of 13.3. Of the 2.17 that the ions add to the mean, 1.07 comes from the vibration at 233 cm⁻¹ (kinetic energy 57% As and 36% Sn) and 0.71 from that at 232 cm⁻¹ (54% As, 25% Zn and 21% Sn). The lowest vibration that adds 0.1 or more is at 165 cm⁻¹ (69% Zn and 31% Sn), and adds 0.11. The polar vibrations' mean frequency, weighted by what each adds and taken over inverse squares, is 226 cm⁻¹. That leaves out those under 165 cm⁻¹, which together add only 0.03.", "Optical vibrations at Γ, without the longitudinal shift, in cm⁻¹: 67* (×2), 82*, 86, 93* (×2), 165* (×2), 184, 186, 191, 204, 219* (×2), 227* (×2), 232*, 233* (×2), 235, 236*. Those marked * are infrared-active. The lowest one's kinetic energy is 36% As, 32% Zn and 31% Sn, and the highest one's 71% As, 16% Zn and 13% Sn. With the field that a long polar wave brings, the highest frequency in any direction is 253 cm⁻¹, and that vibration's kinetic energy is 54% As, 29% Zn and 17% Sn."], "on_the_method": {"caveats": ["This tool's values are printed only as calculated, and are too unsure to count as results."]}}, "run_times": {"this_calculation": ["Our DFT code, HSE06 DFPT Γ-point phonons with their ground state (8 atoms, 32 k-points): 5.3 min on 16 vCPUs (AMD EPYC).", "Our DFT code, r²SCAN DFPT Γ-point phonons with their ground state (8 atoms, 32 k-points): 2.3 min on 4 vCPUs (AMD EPYC).", "Our DFT code, r²SCAN DFPT Γ-point phonons with their ground state (8 atoms, 200 k-points): 5.5 min on 16 vCPUs (Intel Xeon).", "Our DFT code, HSE06 single point (8 atoms, 36 k-points): 72 s on 16 vCPUs (AMD EPYC).", "Our DFT code, HSE06 DFPT permittivity and Born charges with their ground state (8 atoms, 36 k-points): 15 min on 16 vCPUs (AMD EPYC).", "Together these used 7.3 vCPU-hours."]}}